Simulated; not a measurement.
{"formula": "Ba2SrAl2P4", "space_group": "C2/m", "property": "barrier to an atom's migration", "of": {"atom": "P", "mechanism": "interstitial", "path": "the easiest"}, "method": {"name": "r²SCAN+rVV10 in a supercell, on paths from nudged elastic bands in the learned potential PET-MAD", "program": "The DFT code, with UPET 0.3.1 and ASE 3.30 for the paths", "known_error": "For insulators' own interstitials we have compared only four barriers with measurements, and plain r²SCAN was 0.2 to 0.4 eV too low for F in three fluorites, and 0.06 for Ag in AgBr."}, "notes": ["The barrier is the least energy, above the lowest form of one isolated interstitial, at which the hops that were found join into an endless path. The energy to make the interstitial, its binding to other defects, and zero-point motion are left out.", "The supercell has 54 atoms and repeats every 10.8 Å, with the crystal's lattice held. The supercell is neutral, but its interstitial may pass charge to the crystal's bands, and a real one may be charged.", "The potential's own figures, the hops' lengths and the size corrections come from structures that the learned potential PET-MAD relaxed and DFT didn't. The potential was trained on r²SCAN.", "Each energy has its own size correction, for the strain between the defect and its periodic copies, which the potential finds in a cell of 324 atoms.", "DFT starts each form from the potential's structure, and can relax it into another, so two forms with one energy in DFT may have become the same.", "The limiting hop is that of DFT's path, and needn't be the one that sets the potential's own barrier.", "For such a defect a potential can be much farther from DFT than for a simple ion in a salt.", "The search follows a limited number of forms and hops, and can miss a lower path.", "Fixed settings of the search for hops, unless a run says otherwise: BFGS relaxes the defect's forms to 0.015 eV/Å or for 150 steps, whichever comes first. Each hop is first relaxed halfway along, in up to 5 of the roomiest ways past the atoms in between. Only hops that may bear on a barrier, and a few more, get a band, by one of those ways. Another way gets one only if its middle lies below that band's top, so a lower way can be missed. A band starts with 5 to 9 images between its ends, and has springs of 1 eV/Å² and the improved tangent. FIRE moves it to 0.3 eV/Å or for 25 steps, and then, with its top image climbing and looser limits for the others, to 0.04 eV/Å or for 80 steps. A band that passes a resting place is split there. A top image that hasn't settled is then moved on its own, by BFGS. A hop is given up if its ends relax to other places, if over 0.12 eV/Å is left on its top image, or if an atom jumps over 2.2 Å between images. In a larger cell BFGS relaxes each form and saddle to 0.01 eV/Å or for 110 steps, with a saddle kept from moving along its unstable mode, or along its band if none is found. It counts as lost there if its fastest atom's distance to one of its 4 nearest neighbours changes by over 0.3 Å. Any band still running 120 minutes into the search is stopped, and so is any relaxation at 180 minutes.", "Fixed settings of the denser bands in PET-MAD: up to 12 hops that still have no saddle, and may decide the easiest path or the barrier that was asked for, get such bands from two starts, and keep the lower. Those have 7 to 35 images between their ends, whatever number the run has set, and springs of 5 eV/Å². FIRE moves them whole for up to 250 steps, and only then do their top images climb, by BFGS. They are given up 220 minutes into the search, and in this potential the search's other two limits on time are 180 minutes longer than usual.", "Fixed settings of DFT's correction of a hop: it takes up to 10 quasi-Newton steps, which start from the potential's force constants and move no atom over 0.2 Å. They end once the next is predicted to change the energy by under 0.02 eV, or 0.06 after the last that is allowed, and that change is added. A saddle whose first forces reach 0.15 eV/Å (rms) is also tested by a step off it, if any step is left."], "caution": "The crystal's structure or ground state is in some doubt; see the notes after the results.", "values": {"barrier_eV": 0.55, "path_crosses_the_crystal": "along b", "hops_calculated_in_DFT": [{"between": "form B and form A", "length_Å": 1.6, "saddle_above_the_lowest_form_eV": 0.55}, {"between": "form B and form B", "length_Å": 1.3, "direction": "along b", "saddle_above_the_lowest_form_eV": 0.56}], "energy_above_the_lowest_form_eV": {"form B": 0.0, "form A": 0.01}, "neighbours_of_the_moving_atom": {"at_the_limiting_saddle": "1 Al at 2.42 Å, 2 Sr at 2.90 to 3.35 Å and 2 P at 2.35 to 2.60 Å", "nearest_other_atom_there": "Ba at 3.02 Å", "nearest_Al_there_had_they_not_moved": "2.47 Å"}, "size_correction_in_the_barrier_eV": 0.17, "by_the_learned_potential_alone": {"barrier_eV": 0.65, "energies_along_the_limiting_hop_without_size_correction_eV": [0.07, 0.19, 0.47, 0.65, 0.38, 0.09, 0.0], "limiting_hop_bows_by_Å": 0.2}}, "structure": {"cell": {"a": 15.961, "b": 4.06, "c": 7.732, "beta": 111.05}, "sites": [["Ba", "4i", 0.1235, 0, 0.5438], ["Sr", "2a", 0, 0, 0], ["Al", "4i", 0.3275, 0, 0.0269], ["P", "4i", 0.2125, 0, 0.1707], ["P", "4i", 0.4684, 0, 0.2558]], "relaxed_in": "r²SCAN+rVV10", "starting_structure": "a calculated one from the Alexandria database"}, "ground_state": {"method": "r²SCAN+rVV10", "program": "dft", "energy_above_hull_meV_per_atom": 30, "magnetic_order": "none"}, "notes_on_the_results": {"notes": ["As the potential relaxes it, without DFT, the interstitial can rest in several forms. Form A is at (0.59, 0.00, 0.26), with 1 Al at 2.80 Å, 2 Sr at 2.90 Å, 2 Ba at 3.03 Å and 1 P at 2.14 Å. Form B, which is 0.10 eV lower, is at (0.68, 0.16, 0.25), with 1 Al at 2.30 Å, 1 Sr at 3.03 Å, 2 Ba at 3.09 to 3.13 Å and 1 P at 2.15 Å. Form C, which is 0.18 eV higher, is at (0.46, 0.17, 0.49), with 3 Ba at 2.84 to 3.04 Å and 2 P at 2.16 Å (1 atom of Ba has moved 1.1 Å). Form D, which is 0.24 eV higher, is at (0.22, 0.00, 0.36), with 3 Ba at 2.79 to 3.12 Å and 1 P at 2.09 Å.", "The path also needs 1 other kind of hop, with a lower saddle, which this calculation left to the potential.", "With the interstitial at rest the supercell has an empty level that is no higher than the top of the crystal's valence band, so the interstitial itself is probably charged.", "The supercell's net moment is 0.8 μB with the interstitial at rest, and 1.0 at the saddle. Each was started from one pattern of spins, and other states of the spins or orbitals, which weren't searched, could shift the barrier.", "On the potential's interstitial and saddle, r²SCAN+rVV10 found forces of 0.12 eV/Å (rms). Relaxing them in r²SCAN+rVV10 moved atoms by up to 0.14 Å. That took 1 step for the interstitial and 2 steps for the saddle.", "Of 40 candidate hops, the potential has a finished band for 27. The search dropped 3 of the 40 beforehand, for lying over about 5 eV halfway or for sliding to another resting place. With no correction for the cell's size, it has the limiting hop's top at 0.65 eV. The lowest hops that this calculation left to the potential are one from form B to form B, in which 2 atoms move together, by 1.66 and 1.66 Å, with its top at 0.35 eV; one from form C to form C, of 1.28 Å in the ac plane, at 0.40 eV; one from form B to form D, of 1.65 Å, at 0.50 eV. Those with no finished band include one from form A to form C, of 4.09 Å, whose roughly relaxed middle lies at 1.12 eV.", "Joining hops into one network in all three directions takes 2.39 eV, by a calculation that rests partly on structures which only the potential PET-OMat relaxed.", "In the supercell the potential has 0.60 eV for the saddle that limits its own easiest path, and on the same structures, with no atom moved, a second potential, PET-OMat, has 0.59 eV.", "The remaining notes are on the crystal's structure and ground state.", "At its size, the gap in r²SCAN+rVV10 is typically 20 to 40% too narrow, by our tests, and can be under half the real one."]}, "run_times": {"this_property": ["The learned potential PET-MAD, relaxations and nudged elastic bands for an interstitial's hops, then single points of the smaller cell in PET-OMat (55 atoms, at least 27 paths, minima and saddles relaxed again with 325 atoms): 55 min on 16 vCPUs (Intel Xeon).", "The learned potential PET-MAD, finite-difference Hessian to precondition DFT's steps, 4 runs (55 atoms): 25 to 48 s each on 4 vCPUs, summing to 2.4 min.", "r²SCAN+rVV10 single point, 9 runs (55 atoms, 4 k-points, spin-polarised): 13 to 40 s each on 16 vCPUs, summing to 4.4 min.", "Together these used 16 vCPU-hours."]}}